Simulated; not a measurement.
{"formula": "SrMgSi2P4", "space_group": "I-4", "property": "Bader charges", "method": {"name": "r²SCAN, with Bader's analysis of the density", "program": "our DFT code", "known_error": "In our tests on over 100 crystals, our DFT code's and VASP's mean charges of an element differed by 0.01 e in the median, and by about 0.3 e at most, in perchlorates, where our DFT code's match a calculation with all the electrons."}, "notes": ["Sites are numbered by element in the order of the structure's list, and are given only where an element's atoms differ by 0.05 e or more.", "A Bader charge is not an oxidation state: in a salt it's usually smaller, and in an alloy it also counts how the atoms share the space.", "Our own script averages the atoms' charges, and gives any maximum of the density on a bond between two like atoms of a non-metal or metalloid to those atoms.", "The remaining notes are on the crystal's structure and ground state.", "The gap in r²SCAN is typically 20 to 30% too narrow, by our tests."], "structure": {"cell": {"a": 6.425, "c": 8.398}, "sites": [["Sr", "2a", 0, 0, 0], ["Mg", "2c", 0, 0.5, 0.25], ["Si", "2b", 0, 0, 0.5], ["Si", "2d", 0, 0.5, 0.75], ["P", "8g", 0.1786, 0.229, 0.6436]], "relaxed_in": "r²SCAN", "starting_structure": "a calculated one from the Open Quantum Materials Database"}, "values": {"mean_charges_e": {"Sr": 1.46, "Mg": 1.63, "Si": 2.11, "P": -1.83}, "charges_of_unlike_sites_e": {"Si1": 2.22, "Si2": 2.0}, "mean_basin_volumes_Å3": {"Sr": 18.8, "Mg": 7.7, "Si": 8.8, "P": 32.3}}, "ground_state": {"method": "r²SCAN", "program": "our DFT code", "energy_above_hull_meV_per_atom": 85, "magnetic_order": "none"}, "run_times": {"this_property": ["Our DFT code, r²SCAN single point with Bader charges (8 atoms, 6×6×6 k-mesh): 12 s on 4 vCPUs (AMD EPYC)."]}}